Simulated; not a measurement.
{"formula": "SrCa2Se3", "space_group": "P-3m1", "property": "relaxed structure and formation energy", "method": {"name": "r²SCAN+rVV10", "program": "dft", "known_error": "On compounds with a large volume per atom in our tests, it missed measured formation enthalpies by 0.06 eV per atom and volumes by 1.7% on average. Its competing phases and elements may have used one too. Put on one zero, their energies agreed within 0.13 meV per atom in nine of ten, but about one magnetic run in fifty ended in another state."}, "notes": ["A learned potential took the relaxation's first steps, and DFT finished it. No distortion of lower symmetry was looked for, except any that an order of spins or orbitals brings, so the crystal may be unstable against one.", "The hull is built from a list of measured and predicted phases of these elements, in the same method. Most of those were relaxed by a learned potential and then loosely by DFT, which in a few left the potential's cell as it was.", "A label such as Se1 counts that element's sites, in the structure's order.", "The formation energy is relative to fcc Sr (ferromagnetic in r²SCAN+rVV10, unlike the real metal; the moments lower that metal by about 8 meV per Sr atom), fcc Ca and trigonal Se.", "Our list of phases has no other structure of this formula, so none was compared.", "The gap in r²SCAN+rVV10 is typically 20 to 30% too narrow, by our tests."], "values": {"formation_energy_eV_per_atom": -2.344, "energy_above_hull_meV_per_atom": 9, "cohesive_energy_eV_per_atom": 4.76, "band_gap_eV": 2.47, "gap_is_direct": false, "least_direct_gap_eV": 3.3, "density_g_per_cm3": 4.11, "volume_Å3_per_atom": 27.27, "magnetic_order": "none", "dimensions_of_bonding": 3, "is_polar": false, "nearest_neighbours_Å": {"Ca–Se": 2.97, "Sr–Se": 3.08}, "neighbours": {"Sr": "6 Se at 3.08 Å [SrSe₆ octahedron]", "Ca": "6 Se (3 at 2.97 and 3 at 2.98 Å) [CaSe₆ octahedron]", "Se1": "6 Ca at 2.98 Å", "Se2": "3 Ca at 2.97 Å and 3 Sr at 3.08 Å"}, "lowest_mixture_of_other_formulas": [{"formula": "CaSe", "space_group": "Fm-3m", "share_of_atoms": 0.667, "formation_energy_eV_per_atom": -2.337, "structure_is_from": "the Materials Project"}, {"formula": "SrSe", "space_group": "Fm-3m", "share_of_atoms": 0.333, "formation_energy_eV_per_atom": -2.388, "structure_is_from": "the Materials Project"}], "energy_above_that_mixture_meV_per_atom": 9}, "structure": {"cell": {"a": 4.255, "c": 10.437}, "sites": [["Sr", "1a", 0, 0, 0], ["Ca", "2d", "1/3", "2/3", 0.3388], ["Se", "1b", 0, 0, 0.5], ["Se", "2d", "1/3", "2/3", 0.8217]], "relaxed_in": "r²SCAN+rVV10", "before_relaxation": {"source": "a calculated one from the Open Quantum Materials Database", "space_group": "P-3m1", "cell": {"a": 4.288, "c": 10.505}, "sites": [["Sr", "1a", 0, 0, 0], ["Ca", "2d", "1/3", "2/3", 0.3388], ["Se", "1b", 0, 0, 0.5], ["Se", "2d", "1/3", "2/3", 0.8218]]}}, "notes_on_the_results": {"notes": ["Through its 6 Se, Sr shares edges with 6 Sr and 6 Ca, and corners with 6 Ca. Through its 6 Se, Ca shares edges with 3 Sr and 9 Ca, and corners with 3 Sr and 3 Ca (Ca–Se–Ca 180°).", "The relaxed crystal is itself among the listed phases, one from OQMD.", "No moments survive from a start with parallel spins.", "The band gap is indirect, from Γ to M. The least direct gap lies at M."]}, "run_times": {"relaxation_and_ground_state": ["The learned potential PET-MAD, first guess at the structure, which DFT may not use (6 atoms): 13 s on 4 vCPUs (AMD EPYC).", "r²SCAN+rVV10 single point, 2 runs (6 atoms): 8 s (81 k-points, spin-polarised) and 9 s (243 k-points) on 4 vCPUs (AMD EPYC).", "r²SCAN+rVV10 relaxation (6 atoms, 81 k-points, 5 steps): 15 s on 4 vCPUs (AMD EPYC).", "r²SCAN+rVV10 single point with band energies, 2 runs (6 atoms, 81 k-points): 6 s (bands at 11 k-points) and 10 s (bands at 58 k-points) on 4 vCPUs (AMD EPYC).", "Together these used 4.1 vCPU-minutes."]}}